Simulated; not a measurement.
{"formula": "Y2Al2GeSi", "space_group": "Amm2", "property": "plasma frequency and Fermi velocity", "method": {"name": "r²SCAN", "program": "The DFT code and BoltzTraP2 26.3.1", "known_error": "In our tests on 28 metals, its plasma frequencies missed the measured ones by 13% in the median and were mostly too high, most of all in the magnets Fe and FeSn, at 1.7 and 2.6 times the measured."}, "notes": ["BoltzTraP2 interpolated the bands from 2019 irreducible k-points. The sums over the Fermi surface are at 300 K, without spin–orbit coupling. The plasma frequency is Drude's, unscreened. All electrons are taken to have one mean free path λ, which isn't calculated. Correlations that make electrons heavier are left out."], "structure": {"cell": {"a": 5.732, "b": 4.012, "c": 10.401}, "sites": [["Y", "2a", 0, 0, 0], ["Y", "2b", 0.5, 0, 0.3841], ["Al", "4c", 0.2536, 0, 0.6888], ["Ge", "2a", 0, 0, 0.2939], ["Si", "2b", 0.5, 0, 0.0899]], "relaxed_in": "r²SCAN", "starting_structure": "a calculated one from the Open Quantum Materials Database"}, "values": {"plasma_frequency_eV": 4.17, "rms_fermi_velocity_1e5_m_per_s": 6.93, "resistivity_times_mean_free_path_1e-16_ohm_m2": 20.6, "lowest_plasma_frequency_eV": 3.21, "highest_plasma_frequency_eV": 4.87, "resistivity_times_mean_free_path_along_best_axis_1e-16_ohm_m2": 14.2, "resistivity_times_mean_free_path_along_worst_axis_1e-16_ohm_m2": 32.6}, "ground_state": {"method": "r²SCAN", "program": "dft", "energy_above_hull_meV_per_atom": 0, "magnetic_order": "none"}, "notes_on_the_results": {"notes": ["The plasma frequency is 4.87 eV along b, 4.27 along a and 3.21 along c, with a root mean square of 4.17. On their own k-mesh, these sums have 0.28 states per eV and atom at the Fermi level.", "The resistivity times λ is 14.2 × 10⁻¹⁶ Ω m² along b, 22.3 along a and 32.6 along c, with a harmonic mean of 20.6."]}, "run_times": {"this_property": ["r²SCAN single point with band energies (6 atoms, 384 k-points, bands at 120 k-points): 20 s on 4 vCPUs (AMD EPYC).", "r²SCAN single point with band energies, 6 runs (6 atoms, 384 k-points): from 10 s (bands at 308 k-points) to 35 s (bands at 2,019 k-points) on 16 vCPUs (AMD EPYC), summing to 1.7 min.", "BoltzTraP2, band interpolation and Boltzmann transport, 4 runs (6 atoms, 4 bands): from 8 s (308 irreducible k-points) to 20 s (2,019 irreducible k-points) on 4 vCPUs (Intel Xeon), summing to 47 s.", "Together these used 32 vCPU-minutes."]}}